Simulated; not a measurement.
{"formula": "Nb2OF8", "space_group": "P2/c", "property": "point defect", "of": {"defect": "O on F's site", "site": ["F", "2f", 0.5, 0.9249, 0.25]}, "method": {"name": "r²SCAN+rVV10 supercell at one k-point, searched from several starting structures in PBEsol, corrected for its size, and set against HSE06's band edges", "program": "VASP 6.6.1, with our DFT code for the band edges and the permittivity, and pydefect 0.10.1 for the correction"}, "notes": ["Only the nearest neighbours are listed, so longer bonds may be left out.", "The remaining notes are on the crystal's structure and ground state.", "In a wide-gap oxide of Ti, V, Nb, Ta, Mo or W, the gap in r²SCAN+rVV10 is typically 0 to 15% below the measured edge of absorption, by our tests."], "caution": "Some of these results are doubtful; see the notes after them.", "structure": {"cell": {"a": 8.514, "b": 4.965, "c": 15.336, "beta": 105.94}, "sites": [["Nb", "4g", 0.036, 0.0937, 0.1538], ["Nb", "4g", 0.422, 0.2376, 0.6197], ["O", "4g", 0.2048, 0.06, 0.6277], ["F", "2e", 0, 0.8149, 0.25], ["F", "2f", 0.5, 0.9249, 0.25], ["F", "4g", 0.0197, 0.4261, 0.0987], ["F", "4g", 0.1374, 0.069, 0.9286], ["F", "4g", 0.1485, 0.2335, 0.2775], ["F", "4g", 0.3273, 0.3804, 0.5074], ["F", "4g", 0.3518, 0.5175, 0.682], ["F", "4g", 0.3656, 0.3508, 0.8595], ["F", "4g", 0.4642, 0.105, 0.081]], "relaxed_in": "r²SCAN+rVV10", "starting_structure": "a calculated one from the Materials Project"}, "values": {"stable_charges": null, "transition_levels": null, "formation_energy_with_fermi_level_at_valence_band_top_eV": null, "formation_energy_with_fermi_level_in_mid_gap_eV": null}, "ground_state": {"method": "r²SCAN+rVV10", "program": "our DFT code", "energy_above_hull_meV_per_atom": 42, "magnetic_order": "none"}, "notes_on_the_results": {"notes": ["Charges from +3 to −1 were calculated, in a supercell of 88 atoms whose images lie 9.9 Å apart. There, at one mean-value k-point, away from Γ, VASP relaxed 18 defect structures with PBEsol, and then, with r²SCAN+rVV10, the best at each charge that the defect held. A relaxation stops, often at its first step in the second functional, once it is predicted to gain under 4 meV more in the first or 8 meV in the second, and that gain is counted. One that runs out of steps may have up to 50 meV left. The size correction (after Kumagai and Oba) uses a static permittivity of 5.1 to 8.0 by axis. Of three sites it is on the one that is lowest at a charge of −1, by 0.07 and 0.27 eV in PBEsol. Its other charges were started only there, and on another site its levels may differ. Of the nine sites that F has, only three were calculated.", "The band edges are HSE06's, by our DFT code, 6.4 eV apart. Aligned by the mean electrostatic potential, HSE06's valence-band top lies 0.87 eV below r²SCAN+rVV10's, and its conduction-band bottom 0.43 eV above r²SCAN+rVV10's, whose gap is 5.08 eV with the supercell's settings. Unless it is said below, a deep level stays put while those edges move, so its depth changes by that edge's shift.", "The defect's levels aren't settled, since at a charge of +3 and +2 a run didn't finish or didn't settle.", "The study goes on without counting those runs of the defect, so none of the numbers below is settled. That leaves no calculated state at a charge of +3 and +2, though one there may be stable. It may lie far lower, so any formation energy below may be far too high, and any charge beyond those that were calculated is a guess. As the Fermi level rises through the gap, the defect's charge goes from +1 to 0, then −1. (+1/0) lies 2.43 eV above the valence-band top and 3.95 eV below the conduction-band bottom. (0/−1) lies 2.89 eV above the valence-band top and 3.49 eV below the conduction-band bottom. A missing state could only deepen the acceptor level.", "At a charge of −1, it has 2 Nb at 1.94 Å, where F had 2 Nb at 2.09 Å. At a charge of 0, with one unpaired electron and 77% of the atoms' spin on one O, it has 2 Nb at 2.12 Å and 2 O at 2.52 Å, where F had 2 Nb at 2.09 Å and 2 O at 2.69 Å. At a charge of +1, it has 1 O at 1.36 Å and 2 Nb at 2.18 to 2.29 Å, where F had 2 Nb at 2.09 Å, and lies 0.7 Å off the site, and one O atom has moved 1.1 Å towards the defect's site.", "Formation energy, not settled: 2.05 eV with the Fermi level in mid-gap (−0.09 eV at the valence-band top and −1.14 eV at the conduction-band bottom), under the conditions of growth that favour the defect most, with chemical potentials, counted from the elements at 0 K, of −1.10 eV for O and −2.41 eV for F, in equilibrium with O₂ gas at 1000 K and 1 bar, solid NbF₅ from the Materials Project and solid NbOF₃ from our own calculations. Under the conditions that favour it least, it costs 1.40 eV more. Where the energy is below zero, the defect would form until it had moved the Fermi level. These energies put the crystal 42 meV per atom above its competing phases of other formulas, so it is taken as level with them, which narrows the chemical potentials' range or fixes them.", "At a charge of 0 the defect can capture an electron from the conduction-band bottom, which frees 3.49 eV. Its luminescence isn't settled, since its levels aren't, so these numbers are only for information. The atoms then move, by 3.9 amu^½ Å in mass-weighted distance, and give 1.85 eV to phonons, so the emission peaks at 1.63 eV. Of that relaxation, 0.36 eV is the correction for the cell's size, mostly for the ions' polarisation beyond it. The motion and its forces are only those within the cell. By the forces that set off that motion, the phonons' mean energy is 52 meV, and so the Huang–Rhys factor is 35. That makes the band 0.73 eV wide at half its height in the cold, and 0.84 eV at 300 K. The two states' parabolas cross 0.36 eV up, which is the classical barrier to capture without light. Any error in HSE06's gap passes into these energies.", "At a charge of +3 and +2 at least one starting structure didn't settle, or rearranged the whole cell, and is left out.", "The remaining notes are on the crystal's structure and ground state.", "The crystal's relaxation moved far from the starting structure."], "on_the_method": {"known_error": "This sort of defect wasn't checked systematically, but donors' levels deeper than 0.1 eV were 0.4 eV from measured ones on average, and anion vacancies' 0.6 eV; formation energies were 0.5 eV off for Schottky and Frenkel pairs, nearly all in halides, and a like calculation of neutral oxygen vacancies was 0.8 eV off."}}, "run_times": {"this_property": ["Our DFT code, r²SCAN single point (44 atoms, 18 k-points): 27 s on 4 vCPUs (Intel Xeon 6975P-C).", "Our DFT code, r²SCAN single point (44 atoms, 64 k-points): 20 s on 16 vCPUs (AMD EPYC).", "Our DFT code, r²SCAN single point with band energies, 4 runs (44 atoms): from 12 s (18 k-points, bands at 11 k-points) to 29 s (18 k-points, bands at 60 k-points) on 16 vCPUs, summing to 83 s.", "Our DFT code, HSE06 single point with band energies (44 atoms, 8 k-points, bands at 2 k-points): 2.2 min on 16 vCPUs (AMD EPYC).", "Our DFT code, r²SCAN DFPT Γ-point phonons, permittivity and Born charges with their ground state (44 atoms, 18 k-points, further k-points of its own for the field's response): 3.5 min on 16 vCPUs (Intel Xeon).", "pydefect, finite-size charge corrections, 13 runs: 2 to 3 s each on 4 vCPUs (AMD EPYC), summing to 32 s.", "Its runs, timed or not, include those on the perfect crystal, and any on an element, but not those behind its hull of competing phases."]}}